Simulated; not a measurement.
{"formula": "Sc4Pt3", "space_group": "R-3", "property": "Bader charges", "method": {"name": "r²SCAN, with Bader's analysis of the density", "program": "our DFT code", "known_error": "In our tests on over 100 crystals, our DFT code's and VASP's mean charges of an element differed by 0.01 e in the median, and by about 0.3 e at most, in perchlorates, where our DFT code's match a calculation with all the electrons."}, "notes": ["Sites are numbered by element in the order of the structure's list, and are given only where an element's atoms differ by 0.05 e or more.", "A Bader charge is not an oxidation state: in a salt it's usually smaller, and in an alloy it also counts how the atoms share the space.", "Our own script averages the atoms' charges, and gives any maximum of the density on a bond between two like atoms of a non-metal or metalloid to those atoms.", "Electrons between the atoms, as in an electride, count as an atom's unless the density has a maximum there.", "The values leave out spin–orbit coupling."], "caution": "The crystal's structure or ground state is in some doubt; see the notes after the results.", "values": {"mean_charges_e": {"Sc": 1.59, "Pt": -2.12}, "charges_of_unlike_sites_e": {"Sc1": 1.51, "Sc2": 1.63, "Sc3": 1.6}, "mean_basin_volumes_Å3": {"Sc": 10.9, "Pt": 29.3}}, "structure": {"cell": {"a": 12.176, "c": 6.136}, "sites": [["Sc", "3a", 0, 0, 0], ["Sc", "3b", 0, 0, 0.5], ["Sc", "18f", 0.0585, 0.2593, 0.1638], ["Pt", "18f", 0.0459, 0.2219, 0.7266]], "relaxed_in": "r²SCAN", "starting_structure": "a calculated one from the Alexandria database"}, "ground_state": {"method": "r²SCAN", "program": "our DFT code", "energy_above_hull_meV_per_atom": 59, "magnetic_order": "none"}, "notes_on_the_results": {"notes": ["The remaining notes are on the crystal's structure and ground state.", "Another structure of this formula, one from Alexandria in space group R-3m, lies 55 meV per atom below the crystal."]}, "run_times": {"this_property": ["Our DFT code, r²SCAN single point with Bader charges (14 atoms, 320 k-points): 23 s on 16 vCPUs (Intel Xeon)."]}}